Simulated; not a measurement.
{"formula": "BaZnPF", "space_group": "P4/nmm", "property": "pair of antisites", "of": {"defect": "Ba and Zn on each other's sites", "charge": 0}, "method": {"name": "r²SCAN supercell, relaxed in a fixed cell", "program": "dft", "known_error": "It wasn't checked against measurement; in our tests larger cells changed it by up to 0.52 eV, and may change it by more where the two atoms aren't neighbours or leave their sites."}, "notes": ["Two nearby atoms of unlike elements, from among Ba and Zn, were exchanged in a supercell of 64 atoms that repeats every 11.7 Å, and all atoms were relaxed in the fixed cell.", "Only the neutral defect was calculated, though in a crystal with a gap a charged one may cost less."], "structure": {"origin_choice": 2, "cell": {"a": 4.141, "c": 9.497}, "sites": [["Ba", "2c", 0.25, 0.25, 0.3312], ["Zn", "2a", 0.75, 0.25, 0], ["P", "2c", 0.25, 0.25, 0.8531], ["F", "2b", 0.75, 0.25, 0.5]], "relaxed_in": "r²SCAN", "starting_structure": "a measured one from the Crystallography Open Database"}, "values": {"energy_to_exchange_two_nearby_atoms_eV": 5.58}, "ground_state": {"method": "r²SCAN", "program": "dft", "energy_above_hull_meV_per_atom": 0, "magnetic_order": "none"}, "notes_on_the_results": {"notes": ["The cheapest pair that stays exchanged is Ba–Zn (5.60 Å), whose exchange takes 5.58 eV.", "The mean distance to the atoms that were nearest to each site goes from 2.62 to 2.16 Å with Zn on Ba's site (4 F, which end at 2.09 to 2.26 Å) and from 2.50 to 2.96 Å with Ba on Zn's site (4 P). The distances that shorten by 0.4 Å or more, to under 3.6 Å, are 1 Ba–Zn from 3.77 to 3.23 Å, 1 P–Zn from 3.41 to 2.33 Å, 3 F–Zn from 2.62 to 2.12 Å, 1 Zn–Zn from 4.14 to 3.53 Å, 1 F–P from 3.94 to 3.15 Å and 1 F–P from 3.94 to 3.27 Å. In all, 1 Ba, 1 Zn and 1 P move by 0.7 to 1.3 Å.", "The crystal's gap in r²SCAN is 0.72 eV, and the swap leaves no level deep in it, and no free electrons or holes.", "A learned potential (PET-OMat) gave DFT its first guess, and found no other low minimum by pushing the atoms around this pair, leaving aside any in which it goes back. Ba–Zn (3.77 Å) doesn't count, since on relaxing one of the two atoms goes back to its own site. But the exchange of Ba–Zn (3.77 Å) then leaves another defect, with an atom of Zn 1.3 Å from the nearest Zn site. That takes only about 3.5 eV, on the relaxation's k-points and with no further check, so the crystal may disorder more easily than its swap suggests.", "The remaining notes are on the crystal's structure and ground state.", "At its size, the gap in r²SCAN is typically 20 to 40% too narrow, by our tests, and can be under half the real one."]}, "run_times": {"this_property": ["The learned potential PET-OMat, relaxations of a supercell with an antisite pair, 2 runs (64 atoms, 1 defect position): 31 to 34 s each on 16 vCPUs (Intel Xeon).", "r²SCAN relaxation in a fixed cell, 3 runs (64 atoms, 2×2×2 k-mesh): from 29 s (5 steps) to 1.8 min (29 steps) on 16 vCPUs (AMD EPYC), summing to 2.8 min.", "r²SCAN single point, 5 runs (64 atoms): from 25 s (2×2×2 k-mesh, spin-polarised) to 69 s (32 k-points) on 16 vCPUs (AMD EPYC), summing to 3.5 min.", "r²SCAN single point (8 atoms, 64 k-points): 8 s on 4 vCPUs (AMD EPYC).", "Together these used 2.0 vCPU-hours.", "Its runs, timed or not, include those on the perfect crystal."]}}